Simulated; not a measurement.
{"material": "amorphous Hf₄₉Ti₂₆Al₁₈Sc₇ oxide", "family": "amorphous high-κ oxides", "design": {"base": "Hf", "second": "Al", "second_percent": 18, "third": "Ti", "third_percent": 26, "fourth": "Sc", "fourth_percent": 7, "nitrogen": 0}, "nominal_atomic_percent": {"Al": 6.26, "Hf": 17.04, "O": 65.22, "Sc": 2.43, "Ti": 9.04}, "method": "One cell of this glass, which learned potentials quenched from the melt and DFT then relaxed. One cell's values scatter about the glass's. Springs kept the hot anions from pairing. So fast a quench leaves more disorder than a real glass has, and the composition may really crystallise or unmix. VASP then calculated the cells in r²SCAN+rVV10 at one k-point, without spin. A cell counts as relaxed if no force is over 0.15 eV/Å. A learned potential proposes how the ions follow a strain or a field, and directions in which it slides are pinned. That can leave one cell's modulus a fifth too high. The moduli are Voigt's averages, an upper bound. Neighbours are counted within 1.32 times the cation's usual distance to its three nearest anions, and their means are over the cations. The mean bond length averages each kind of bond's median. The formation energy is from the elements' crystals and molecules, whose runs had their own cutoff and k-meshes, with no correction. The electrons' responses are plain r²SCAN's. The spectrum is of independent electrons on a finer mesh, with the empty bands raised by HSE06's shift. Tauc's line is fitted where α is 30,000 to 200,000 per cm, and no gap is given where it ends well below the cells' lowest transitions. The index is at 633 nm, from ε∞ in a finite field, with that spectrum's dispersion.", "check_against_measurements": {"summary": "Against measurements on dense films and bulk glasses of oxides and oxynitrides, this method's mean error, and its root-mean-square error in a change, were: density 1% low and 5% (45 cases); Young's modulus 18% low and 21% (29 cases); index 1% high and 3% (34 cases); dielectric constant κ 3% low and 37% (76 cases); Tauc gap 13% low and 23% (31 cases, and 1 with no value). Over amorphous materials of all sorts, they were 1% high and 2% for 50 bond lengths, and 1% high and 13% for 53 coordination numbers. No formation energy or thermal conductivity was compared.", "properties": {"density": {"bar": "met", "least_change_taken_as_resolved": "12%"}, "Young's modulus": {"bar": "missed, with an error in a change of 21% (23% among films), against a bar of 11% and 64% for predicting no change", "least_change_taken_as_resolved": "26%"}, "refractive index": {"bar": "missed, with an error in a change of 4.1% among films, against a bar of 3.5% and 19% for predicting no change", "least_change_taken_as_resolved": "7%"}, "dielectric constant κ": {"bar": "missed, with an error in a change of 37% (45% among films), against a bar of 15% and 90% for predicting no change", "least_change_taken_as_resolved": "57%"}, "Tauc gap": {"bar": "missed, with an error in a change of 23%, against a bar of 9% and 39% for predicting no change", "least_change_taken_as_resolved": "26%"}, "mean bond length": {"bar": "missed, with an error in a change of 2.7% among films, against a bar of 2% and 22% for predicting no change", "least_change_taken_as_resolved": "4%"}, "mean coordination number": {"bar": "missed, with an error in a change of 13% (15% among films), against a bar of 10% and 69% for predicting no change", "least_change_taken_as_resolved": "17%"}}}, "atoms_in_the_cell": {"Al": 6, "Hf": 17, "O": 64, "Sc": 2, "Ti": 9}, "density_g_per_cm3": 7.009, "youngs_modulus_gpa": 166.214, "mean_coordination": 5.941, "mean_bond_length_angstrom": 2.031, "formation_energy_ev_per_atom": -3.532, "static_dielectric_constant": 18.894, "refractive_index": 2.135, "tauc_gap_ev": 4.224, "bulk_modulus_gpa": 130.181, "shear_modulus_gpa": 64.564, "electronic_dielectric_constant": 4.392, "hse06_gap_between_levels_at_gamma_ev": 4.413, "failures": [], "structure_from_the_learned_potential": {"cubic_cell_side_angstrom": 10.474, "positions_angstrom": {"Al": [[10.039, 1.584, 2.578], [9.822, 4.346, 4.466], [9.418, 8.766, 2.362], [2.981, 10.302, 4.949], [10.456, 9.696, 6.301], [8.593, 0.355, 8.439]], "Hf": [[3.023, 8.394, 7.952], [2.715, 6.784, 0.336], [4.023, 4.706, 3.513], [4.148, 3.839, 0.346], [7.661, 0.172, 4.341], [6.696, 3.125, 3.157], [2.474, 4.953, 6.702], [4.882, 8.133, 4.053], [5.829, 7.456, 0.529], [1.524, 2.224, 5.292], [0.063, 9.005, 9.689], [1.544, 7.035, 3.625], [5.564, 5.434, 8.078], [7.347, 0.559, 0.926], [1.887, 9.916, 1.988], [1.19, 4.131, 1.86], [4.505, 10.448, 9.91]], "O": [[8.198, 4.354, 3.751], [9.605, 8.057, 0.73], [3.68, 6.419, 7.654], [3.812, 8.36, 10.057], [1.543, 7.587, 9.349], [1.379, 6.326, 5.573], [8.284, 1.614, 2.78], [9.146, 8.186, 6.288], [10.002, 4.883, 0.787], [3.063, 3.163, 2.049], [1.147, 8.383, 6.931], [8.404, 2.023, 8.014], [10.171, 3.236, 5.889], [5.393, 4.337, 1.995], [4.269, 4.048, 6.971], [3.624, 0.202, 1.288], [6.707, 6.557, 6.648], [1.383, 0.253, 5.777], [2.628, 5.735, 2.297], [5.839, 4.546, 4.682], [7.442, 9.689, 7.694], [0.647, 5.3, 7.718], [2.335, 0.961, 3.504], [10.41, 10.349, 2.414], [1.271, 10.348, 0.027], [5.687, 1.422, 7.23], [6.218, 1.083, 9.654], [7.844, 9.582, 2.571], [0.412, 5.255, 3.358], [10.192, 10.248, 8.0], [4.671, 2.722, 3.927], [6.742, 1.908, 4.868], [6.097, 9.464, 0.455], [1.681, 7.974, 1.615], [0.326, 2.784, 3.622], [5.752, 3.893, 9.464], [7.391, 6.549, 1.181], [5.116, 9.09, 8.218], [4.672, 7.663, 2.158], [0.162, 2.583, 9.118], [10.269, 7.922, 3.61], [8.819, 10.404, 10.139], [3.607, 1.5, 5.775], [9.344, 7.41, 8.573], [9.296, 0.133, 5.274], [2.559, 3.995, 4.867], [4.554, 5.898, 10.279], [6.413, 9.336, 5.331], [0.193, 2.422, 1.158], [3.815, 6.491, 4.528], [6.641, 3.862, 7.124], [6.836, 6.883, 9.092], [3.592, 2.072, 9.873], [9.21, 5.67, 5.668], [4.645, 10.32, 3.802], [2.285, 4.709, 0.037], [8.913, 4.467, 8.947], [1.746, 2.997, 7.262], [2.965, 10.385, 8.447], [7.901, 2.588, 0.426], [2.555, 8.872, 3.839], [6.663, 7.051, 4.015], [3.906, 9.152, 6.056], [5.819, 1.592, 1.933]], "Sc": [[1.928, 1.535, 8.955], [8.759, 6.305, 10.335]], "Ti": [[5.102, 2.695, 5.874], [9.436, 3.309, 10.417], [10.417, 6.818, 6.681], [5.522, 10.05, 6.793], [7.283, 5.746, 4.967], [7.776, 7.868, 7.594], [6.719, 2.585, 8.459], [4.152, 1.267, 2.791], [10.137, 3.669, 7.717]]}}, "structure_relaxed_by_dft": {"cubic_cell_side_angstrom": 10.395, "positions_angstrom": {"Al": [[9.922, 1.561, 2.477], [9.694, 4.38, 4.395], [9.342, 8.668, 2.379], [3.029, 10.194, 4.938], [0.065, 9.627, 6.262], [8.624, 0.385, 8.365]], "Hf": [[3.052, 8.286, 7.849], [2.693, 6.716, 0.351], [3.954, 4.603, 3.539], [4.091, 3.772, 0.347], [7.711, 0.196, 4.346], [6.636, 3.134, 3.12], [2.402, 4.807, 6.648], [4.818, 8.063, 4.03], [5.742, 7.389, 0.528], [1.29, 2.153, 5.199], [0.086, 8.91, 9.643], [1.553, 6.963, 3.62], [5.505, 5.404, 7.994], [7.267, 0.534, 0.911], [1.878, 9.832, 2.018], [1.166, 4.086, 1.849], [4.429, 10.376, 9.809]], "O": [[8.111, 4.408, 3.633], [9.501, 7.991, 0.742], [3.619, 6.292, 7.603], [3.819, 8.256, 9.935], [1.533, 7.512, 9.273], [1.329, 6.179, 5.54], [8.183, 1.619, 2.667], [9.097, 8.208, 6.234], [9.906, 4.868, 0.783], [3.029, 3.079, 2.057], [1.161, 8.272, 6.836], [8.473, 2.045, 7.907], [9.983, 3.249, 5.785], [5.308, 4.311, 2.004], [4.232, 3.958, 6.877], [3.575, 0.202, 1.281], [6.59, 6.556, 6.565], [1.514, 0.245, 5.833], [2.599, 5.644, 2.288], [5.809, 4.518, 4.665], [7.452, 9.666, 7.687], [0.567, 5.216, 7.666], [2.338, 0.981, 3.581], [10.326, 10.264, 2.43], [1.247, 10.281, 0.069], [5.902, 1.519, 7.29], [6.147, 1.097, 9.606], [7.791, 9.513, 2.59], [0.386, 5.241, 3.306], [10.236, 10.216, 7.97], [4.656, 2.647, 4.001], [6.85, 1.947, 4.831], [6.018, 9.396, 0.476], [1.629, 7.9, 1.61], [0.225, 2.785, 3.517], [5.672, 3.879, 9.394], [7.301, 6.469, 1.192], [5.055, 9.162, 8.098], [4.532, 7.563, 2.124], [0.196, 2.709, 9.05], [10.194, 7.878, 3.658], [8.775, 10.369, 10.075], [4.101, 1.063, 5.879], [9.25, 7.378, 8.494], [9.408, 0.284, 5.236], [2.453, 3.83, 4.809], [4.502, 5.819, 10.216], [6.409, 9.375, 5.307], [0.189, 2.377, 1.083], [3.726, 6.395, 4.505], [6.644, 3.861, 7.093], [6.738, 6.87, 9.014], [3.515, 2.024, 9.754], [9.082, 5.673, 5.61], [4.626, 10.172, 3.667], [2.239, 4.642, 0.043], [8.692, 4.438, 8.881], [1.687, 2.854, 7.121], [2.848, 10.239, 8.396], [7.77, 2.585, 0.258], [2.518, 8.804, 3.818], [6.613, 7.067, 3.947], [3.894, 8.912, 5.94], [5.742, 1.657, 1.866]], "Sc": [[1.818, 1.445, 8.875], [8.634, 6.274, 10.245]], "Ti": [[5.327, 2.714, 5.943], [9.366, 3.323, 10.334], [10.326, 6.781, 6.648], [5.373, 10.164, 6.64], [7.215, 5.759, 4.905], [7.676, 7.886, 7.511], [6.817, 2.626, 8.601], [4.136, 1.277, 2.767], [9.911, 3.633, 7.632]]}}, "run_times": ["melt and quench on the learned potential PET-MAD-S 1.6 (with VASP's single points, to correct its pressure), 6 runs (98 to 103 atoms): 6,784 to 7,699 s each on 4 vCPUs (AMD EPYC).", "r²SCAN+rVV10 relaxation in VASP, 6 runs (98 to 103 atoms): 828 to 2,090 s each on 16 vCPUs (AMD EPYC, Intel Xeon).", "r²SCAN response to a field in VASP, 4 runs (98 to 103 atoms): 935 to 2,497 s each on 16 vCPUs (AMD EPYC, Intel Xeon).", "r²SCAN+rVV10 force constants in VASP, 4 runs (98 to 103 atoms): 772 to 1,124 s each on 16 vCPUs (AMD EPYC).", "r²SCAN+rVV10 elastic constants in VASP, 6 runs (98 to 103 atoms): 1,103 to 4,083 s each on 16 vCPUs (AMD EPYC, Intel Xeon).", "HSE06 levels in VASP, 4 runs (98 to 103 atoms): 168 to 290 s each on 16 vCPUs (AMD EPYC, Intel Xeon).", "r²SCAN optical spectrum in VASP, 4 runs (98 to 103 atoms): 540 to 622 s each on 16 vCPUs (AMD EPYC, Intel Xeon)."]}